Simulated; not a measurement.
{"formula": "Nb6AlSn", "space_group": "Amm2", "property": "relaxed structure and formation energy", "method": {"name": "r²SCAN", "program": "dft", "known_error": "On alloys and other crystals with few anions or none in our tests, it missed measured formation enthalpies by 0.05 eV per atom and volumes by 1.5% on average. Its competing phases and elements may have used any of our builds. Put on one zero, their energies agreed within 0.13 meV per atom in nine of ten, but about one magnetic run in fifty ended in another state."}, "notes": ["A learned potential took the relaxation's first steps, and DFT finished it. No distortion of lower symmetry was looked for, except any that an order of spins or orbitals brings, so the crystal may be unstable against one.", "The values with spin–orbit coupling rest on a further run, with no atom moved. All the others leave it out.", "The hull is built from a list of measured and predicted phases of these elements, in the same method. Most of those were relaxed by a learned potential and then loosely by DFT, which in a few left the potential's cell as it was.", "In our tests the cohesive energies of 22 transition metals missed by 0.4 eV per atom on average, and a compound carries its elements' errors in proportion.", "The states at the Fermi level are averaged over about 0.1 eV.", "A label such as Nb1 counts that element's sites, in the structure's order.", "The formation energy is relative to bcc Nb, fcc Al and grey Sn.", "r²SCAN puts grey tin, the reference for Sn, about 0.1 eV per atom too far below white tin, the metal (against the real difference in Mehl et al., arXiv:2010.07168). So a metal's formation energy can be about 0.1 eV too high for each Sn atom, as our fit to measured intermetallics also finds, with a wide scatter. That changes its energy above the hull only where elemental Sn is a competing phase."], "values": {"formation_energy_eV_per_atom": -0.202, "energy_above_hull_meV_per_atom": 41, "cohesive_energy_eV_per_atom": 5.88, "band_gap_eV": 0.0, "states_at_fermi_level_per_eV_per_atom": 0.52, "unenhanced_sommerfeld_coefficient_mJ_per_K2_per_mol_of_atoms": 1.23, "density_g_per_cm3": 8.05, "volume_Å3_per_atom": 18.13, "magnetic_order": "none", "formation_energy_with_spin_orbit_eV_per_atom": -0.204, "band_gap_with_spin_orbit_eV": 0.0, "states_at_fermi_level_with_spin_orbit_per_eV_per_atom": 0.52, "dimensions_of_bonding": 3, "is_polar": true, "nearest_neighbours_Å": {"Nb–Nb": 2.78, "Nb–Al": 2.8, "Nb–Sn": 2.84}, "neighbours": {"Nb1": "10 Nb (8 at 2.78 to 2.99 and 2 at 3.51 Å), 2 Al at 3.14 Å and 2 Sn at 3.15 Å", "Nb2": "10 Nb (8 at 2.83 to 2.95 and 2 at 3.51 Å), 2 Sn at 3.14 Å and 2 Al at 3.17 Å", "Nb3": "8 Nb at 2.78 to 3.20 Å, 2 Al at 2.80 and 2.98 Å and 2 Sn at 2.91 Å", "Nb4": "8 Nb at 2.83 to 3.28 Å, 2 Sn at 2.84 and 2.94 Å and 2 Al at 2.85 Å", "Al": "12 Nb at 2.80 to 3.17 Å [anticuboctahedron]", "Sn": "12 Nb at 2.84 to 3.15 Å [distorted anticuboctahedron]"}, "shortest_distances_of_other_pairs_Å": {"Al–Sn": 3.82}, "lowest_mixture_of_other_formulas": [{"formula": "Nb3Sn", "space_group": "Pm-3n", "share_of_atoms": 0.5, "formation_energy_eV_per_atom": -0.226, "structure_is_from": "the Materials Project"}, {"formula": "Nb2Al", "space_group": "P4_2/mnm", "share_of_atoms": 0.375, "formation_energy_eV_per_atom": -0.349, "structure_is_from": "the Materials Project"}, {"formula": "Nb", "share_of_atoms": 0.125}], "energy_above_that_mixture_meV_per_atom": 41}, "structure": {"cell": {"a": 4.77, "b": 6.268, "c": 9.702}, "sites": [["Nb", "2a", 0, 0, 0], ["Nb", "2b", 0.5, 0, 0.265], ["Nb", "4d", 0, 0.2447, 0.2394], ["Nb", "4e", 0.5, 0.2387, 0.5269], ["Al", "2a", 0, 0, 0.4806], ["Sn", "2b", 0.5, 0, 0.7876]], "relaxed_in": "r²SCAN", "before_relaxation": {"source": "a calculated one from the Alexandria database", "space_group": "Amm2", "cell": {"a": 4.779, "b": 6.309, "c": 9.734}, "sites": [["Nb", "2a", 0, 0, 0], ["Nb", "2b", 0.5, 0, 0.2652], ["Nb", "4d", 0, 0.2442, 0.2397], ["Nb", "4e", 0.5, 0.2386, 0.5272], ["Al", "2a", 0, 0, 0.4813], ["Sn", "2b", 0.5, 0, 0.7875]]}}, "notes_on_the_results": {"notes": ["Another structure of this formula, one from the Materials Project in space group Pm-3, lies 18 meV per atom below the crystal. That structure has a formation energy of −0.221 eV per atom and 18.1 Å³ per atom, and is listed with 8 atoms in its primitive cell. On its own mesh of k-points, that structure's gap is zero in r²SCAN.", "No lower state came from starting with parallel or opposed spins."]}, "run_times": {"relaxation_and_ground_state": ["The learned potential PET-MAD, first guess at the structure, which DFT may not use (8 atoms): 13 s on 4 vCPUs (AMD EPYC).", "r²SCAN single point, 9 runs (8 atoms): from 21 s (72 k-points, spin-polarised) to 41 s (216 k-points, spin-polarised, light settings) on 4 vCPUs (Intel Xeon), summing to 4.3 min.", "r²SCAN single point, 2 runs (16 atoms, 108 k-points, spin-polarised, light settings): 18 to 23 s each on 16 vCPUs (Intel Xeon).", "r²SCAN relaxation (8 atoms, 240 k-points, 7 steps): 19 s on 16 vCPUs (Intel Xeon).", "r²SCAN single point with band energies (8 atoms, 288 k-points, bands at 274 k-points): 28 s on 16 vCPUs (Intel Xeon).", "r²SCAN single point with density of states (8 atoms, 126 k-points, 1,008-point k-mesh for the density of states): 41 s on 4 vCPUs (Intel Xeon).", "r²SCAN+SOC single point with density of states (8 atoms, 126 k-points, 1,008-point k-mesh for the density of states): 41 s on 16 vCPUs (Intel Xeon).", "Together these used 55 vCPU-minutes."]}}